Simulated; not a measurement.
{"formula": "Zr3NbN", "space_group": "Pm-3m", "property": "Bader charges", "method": {"name": "r²SCAN, with Bader's analysis of the density", "program": "our DFT code", "known_error": "In our tests on over 100 crystals, our DFT code's and VASP's mean charges of an element differed by 0.01 e in the median, and by about 0.3 e at most, in perchlorates, where our DFT code's match a calculation with all the electrons."}, "notes": ["A Bader charge is not an oxidation state: in a salt it's usually smaller, and in an alloy it also counts how the atoms share the space.", "Our own script averages the atoms' charges, and gives any maximum of the density on a bond between two like atoms of a non-metal or metalloid to those atoms.", "Electrons between the atoms, as in an electride, count as an atom's unless the density has a maximum there."], "structure": {"cell": {"a": 4.497}, "sites": [["Zr", "3c", 0, 0.5, 0.5], ["Nb", "1a", 0, 0, 0], ["N", "1b", 0.5, 0.5, 0.5]], "relaxed_in": "r²SCAN", "starting_structure": "a calculated one from the Alexandria database"}, "values": {"mean_charges_e": {"Zr": 1.1, "Nb": -1.29, "N": -2.02}, "mean_basin_volumes_Å3": {"Zr": 16.7, "Nb": 28.9, "N": 12.0}}, "ground_state": {"method": "r²SCAN", "program": "our DFT code", "energy_above_hull_meV_per_atom": 78, "magnetic_order": "none"}, "run_times": {"this_property": ["Our DFT code, r²SCAN single point with Bader charges (5 atoms, 11×11×11 k-mesh): 18 s on 4 vCPUs (Intel Xeon)."]}}